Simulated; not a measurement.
{"material": "ZrO2 with Ca on 3.12% of the cation sites and compensating vacancies on 1.56% of the O sites, as a (111) film at 0% biaxial strain", "wanted": "its permittivity, stiffness and piezoelectric constants", "series": ["Fluorite oxides with 1 Ca on cation sites and 1 anion vacancy, in a cell of 32 formula units, as a (111) film at 0% strain: the host changes", "ZrO2 with 1 X on cation sites and 1 anion vacancy, in a cell of 32 formula units, as a (111) film at 0% strain: the element X changes", "ZrO2 with n Ca on cation sites and n anion vacancies, in a cell of 32 formula units, as a (111) film at 0% strain: the number n changes", "ZrO2 with 1 Ca on cation sites and 1 anion vacancy, in a cell of 32 formula units, as a (111) film: the strain changes"], "method": "Plane-wave PAW DFT in our DFT code, at 0 K, in a neutral periodic cell of 32 formula units, Zr31CaO63, with a smooth cutoff centred at 570 eV (510 in HSE06). Structures were searched with the learned potential PET-MAD, and relaxed on the forces of r²SCAN+rVV10. The cations are in one fixed quasi-random arrangement. Vacancies and guest anions are on the lowest sites that a search of each stress-free phase found. The search for the tetragonal phase leans against forms in which Hf and Zr lose their eighth bond, so such a form can lie lower. The film is a bulk cell with no surfaces, whose plane is held at this strain from the same composition's stress-free polar phase (positive is tensile). It can stretch and shear out of that plane. The other phases are clamped to that plane, each in the lowest of the orientations that fit it best. One that wasn't found may last in an orientation that fits less well. Values in r²SCAN, PBEsol and LDA are each relaxed again in that functional, on its own lattice. Gaps are between the last filled and the first empty level on four k-points that include Γ, after a search for lower electronic states, and HSE06's are on the r²SCAN+rVV10 structures. Optical permittivities and Born charges are by perturbation theory, on k-points that our DFT code refines. The ions' harmonic response, the stiffness and the Berry phases are by finite differences on the k-point (¼, ¼, ¼).", "definitions": "Permittivities are relative and at fixed strain, stiffnesses are at fixed field, and piezoelectric constants are the proper ones. All are those of one domain, with no part from moving walls, hopping defects or a change of phase. Axes 1, 2 and 3 are x, y and z, which lie along or near each cell's a, b and c. In the polar phase a is the long axis, and c points along the polarisation as counted from the fluorite structure. The tetragonal phase has a cell like the fluorite's, and its fourfold axis is that of its largest shift, which is usually a. d33f is along the normal of the film, with the plane across it clamped. A mean is a third of the trace. Stiffnesses are the slopes of the stress in the strained state, and C13 is that of σ3. The effective polar frequency is that at which one vibration with all the Born charges' strength would give the ions' part of the permittivity. The shifts are means along axis 3, for a field or a strain along it, and linearity is tested only there. Coordinations are Hoppe's effective ones.", "known_errors": ["Mean errors of r²SCAN+rVV10 against measurements at room temperature, with marks that were set beforehand: monoclinic and polar fluorites' static permittivity, 17% on 4 values (mark 25%); bulk yttria-stabilised zirconia's static permittivity, 21% on 4 values (mark 20%) and 44% on 1 change with doping, which misses; doped tetragonal and cubic films' static permittivity, 41% on 6 values (mark 25%), which misses; yttria-stabilised zirconia's optical permittivity, 9% on 1 value (mark 10%).", "For HfO2 and its alloys alone, the sizes were off by these amounts: static permittivity −31 to +145% (8 values).", "For ZrO2 and its alloys alone, the sizes were off by these amounts: static permittivity −11 to +27% (6 values); optical permittivity +9% (1 value).", "Laboratories differ by up to about half on these permittivities. Stiffnesses, piezoelectric constants, strained films and uncompensated vacancies weren't checked against measurements.", "Against denser k-meshes, in one or two doped cells, the semilocal permittivities, stiffnesses and e33 moved by 0.2% at most, and the shears' e by under 2%, but the one k-point splits tetragonal HfO2's two equal principal values by up to 6%.", "In 16 polar cells VASP, along our DFT code's patterns of shifts, differed on average by 2.9% in the ions' part of ε33, 3.7% in e33 and 0.6% in C33.", "In 3 doped hafnias, the standard deviation between two or three quasi-random arrangements was 0 to 2% in the monoclinic phase's mean static permittivity, 1 to 5% in the polar one's, 18 to 39% in the tetragonal one's and 7 to 43% in e33.", "In 5 doped zirconias, the standard deviation between two or three quasi-random arrangements was 0 to 1% in the monoclinic phase's mean static permittivity, 1 to 10% in the polar one's, 2 to 7% in the tetragonal one's and 3 to 32% in e33."], "phases": {"polar orthorhombic (Pca2₁)": {"mean_static_permittivity": {"r²SCAN+rVV10": 25.1, "r²SCAN": 25.9, "PBEsol": 26.4, "LDA": 24.7}, "static_permittivity_normal_to_the_film": {"r²SCAN+rVV10": 25.6, "r²SCAN": 26.4, "PBEsol": 26.9, "LDA": 25.2}, "static_permittivity_11_22_33": {"r²SCAN+rVV10": [21.3, 26.3, 27.7], "r²SCAN": [21.8, 27.4, 28.5], "PBEsol": [22.5, 28.2, 28.4], "LDA": [21.1, 26.2, 26.9]}, "mean_optical_permittivity": {"r²SCAN+rVV10": 4.99, "r²SCAN": 4.96, "PBEsol": 5.44, "LDA": 5.42}, "e33_C_per_m2": {"r²SCAN+rVV10": -1.49, "r²SCAN": -1.29, "PBEsol": -1.38, "LDA": -1.62}, "e31_C_per_m2": {"r²SCAN+rVV10": -1.34, "r²SCAN": -1.6, "PBEsol": -1.24, "LDA": -0.83}, "e32_C_per_m2": {"r²SCAN+rVV10": -1.85, "r²SCAN": -1.82, "PBEsol": -1.72, "LDA": -1.68}, "e15_C_per_m2": {"r²SCAN+rVV10": -0.2, "r²SCAN": -0.26, "PBEsol": -0.21, "LDA": -0.12}, "e24_C_per_m2": {"r²SCAN+rVV10": 0.69, "r²SCAN": 0.69, "PBEsol": 0.73, "LDA": 0.75}, "d33f_pm_per_V": {"r²SCAN+rVV10": -2.34, "r²SCAN": -2.57, "PBEsol": -2.18, "LDA": -1.76}, "C11_C22_C33_GPa": {"r²SCAN+rVV10": [361, 374, 369], "r²SCAN": [341, 373, 373], "PBEsol": [350, 362, 359], "LDA": [384, 381, 371]}, "C23_C13_C12_GPa": {"r²SCAN+rVV10": [124, 113, 144], "r²SCAN": [125, 104, 134], "PBEsol": [124, 113, 142], "LDA": [132, 131, 162]}, "C44_C55_C66_GPa": {"r²SCAN+rVV10": [83, 81, 114], "r²SCAN": [81, 75, 109], "PBEsol": [77, 76, 108], "LDA": [81, 84, 117]}, "gap_eV": {"r²SCAN+rVV10": 3.88, "r²SCAN": 3.95, "PBEsol": 3.49, "LDA": 3.46, "HSE06": 5.02}, "lattice_constants_A": {"r²SCAN+rVV10": [5.273, 5.067, 5.102], "r²SCAN": [5.288, 5.078, 5.116], "PBEsol": [5.258, 5.057, 5.09], "LDA": [5.214, 5.023, 5.05]}, "what_explains_them_in_r²SCAN+rVV10": {"volume_per_cation_site_A3": 34.08, "density_g_per_cm3": 5.902, "by_element": {"Ca": {"coordination": 6.0, "bond_A": 2.301, "bader_charge_e": 1.58, "mean_born_charge_e": 2.55, "shift_against_O_pm_per_MV_per_cm": 1.06, "shift_against_O_pm_per_percent_of_strain": -2.0}, "Zr": {"coordination": 6.7, "bond_A": 2.143, "bader_charge_e": 2.69, "mean_born_charge_e": 5.34, "shift_against_O_pm_per_MV_per_cm": 0.96, "shift_against_O_pm_per_percent_of_strain": -1.12}, "O": {"coordination": 3.4, "bond_A": 2.145, "bader_charge_e": -1.35, "mean_born_charge_e": -2.67}}, "mean_stress_in_the_plane_GPa": 0.1, "anions'_mean_polar_shift_A": 0.275, "vacancies'_and_guest_anions'_sites": [{"what": "anion vacancy", "bonded_sites": ["Ca", "Zr", "Zr"], "nearest_dopant_A": 2.0}], "effective_polar_frequency_per_cm": 301, "ions'_part_of_the_permittivity_33": {"linear": 22.8, "between fields of ±1 MV/cm": 22.8}, "with_the_ions_clamped": {"e33_C_per_m2": 0.61, "C33_GPa": 415}, "ions'_part_of_e33_C_per_m2": {"linear": -2.1, "between strains of ±0.5%": -2.11}}}, "tetragonal (P4₂/nmc)": {"orientation": "It has its fourfold axis at about 55° to the film's normal.", "mean_static_permittivity": {"r²SCAN+rVV10": 46.9, "r²SCAN": 54.1, "PBEsol": 50.3, "LDA": 39.9}, "static_permittivity_normal_to_the_film": {"r²SCAN+rVV10": 45.6, "r²SCAN": 52.1, "PBEsol": 48.1, "LDA": 38.0}, "static_permittivity's_principal_values": {"r²SCAN+rVV10": [19.7, 59.8, 61.1], "r²SCAN": [19.6, 69.7, 72.9], "PBEsol": [21.1, 63.8, 65.9], "LDA": [21.4, 48.9, 49.4]}, "mean_optical_permittivity": {"r²SCAN+rVV10": 5.04, "r²SCAN": 5.01, "PBEsol": 5.5, "LDA": 5.51}, "gap_eV": {"r²SCAN+rVV10": 4.37, "r²SCAN": 4.41, "PBEsol": 3.9, "LDA": 3.85, "HSE06": 5.52}, "lattice_constants_A": {"r²SCAN+rVV10": [5.202, 5.095, 5.096], "r²SCAN": [5.223, 5.106, 5.107], "PBEsol": [5.182, 5.083, 5.084], "LDA": [5.124, 5.046, 5.046]}, "share_of_Hf_and_Zr_with_eight_bonds_of_those_that_vacancies_allow": {"r²SCAN+rVV10": 1.0, "r²SCAN": 1.0, "PBEsol": 1.0, "LDA": 1.0}, "what_explains_them_in_r²SCAN+rVV10": {"angles_deg": [89.7, 90.9, 90.5], "volume_per_cation_site_A3": 33.76, "density_g_per_cm3": 5.957, "by_element": {"Ca": {"coordination": 6.7, "bond_A": 2.322, "bader_charge_e": 1.58, "mean_born_charge_e": 2.54, "shift_against_O_pm_per_MV_per_cm": 1.9}, "Zr": {"coordination": 6.6, "bond_A": 2.154, "bader_charge_e": 2.69, "mean_born_charge_e": 5.41, "shift_against_O_pm_per_MV_per_cm": 2.21}, "O": {"coordination": 3.3, "bond_A": 2.158, "bader_charge_e": -1.35, "mean_born_charge_e": -2.7}}, "mean_stress_in_the_plane_GPa": 1.0, "anions'_mean_tetragonal_shift_along_a_b_c_A": [0.25, 0.01, 0.01], "vacancies'_and_guest_anions'_sites": [{"what": "anion vacancy", "bonded_sites": ["Ca", "Zr", "Zr", "Zr"], "nearest_dopant_A": 2.1}], "effective_polar_frequency_per_cm": 211, "ions'_part_of_the_permittivity_33": {"linear": 54.6, "between fields of ±1 MV/cm": 54.6}}}, "monoclinic (P2₁/c)": {"not_found": "It relaxed to a structure nearer to the tetragonal phase. It ended 0.11 Å rms from the pure tetragonal phase, with 0 atoms over 0.7 Å from its sites, and 5% of the way to the polar phase."}}, "r²SCAN+rVV10_structure_of_the_polar_phase": {"cell_A": [[10.545, 0.005, -0.001], [0.0, 10.135, -0.001], [0.0, 0.005, 10.204]], "fractional_positions": {"Ca": "0.9877 0.9911 0.9938", "Zr": "0.9831 0.9910 0.5020; 0.0139 0.7588 0.7525; 0.0135 0.7592 0.2493; 0.9850 0.4875 0.9977; 0.9824 0.4955 0.5036; 0.0141 0.2582 0.7468; 0.0088 0.2666 0.2672; 0.7663 0.9900 0.7497; 0.7674 0.9908 0.2483; 0.7373 0.7605 0.0018; 0.7341 0.7597 0.5003; 0.7645 0.4905 0.7516; 0.7647 0.4937 0.2482; 0.7337 0.2552 0.0010; 0.7311 0.2564 0.5000; 0.4836 0.9894 0.0010; 0.4828 0.9899 0.5011; 0.5164 0.7580 0.7506; 0.5153 0.7594 0.2514; 0.4896 0.4953 0.9987; 0.4839 0.4920 0.4982; 0.5166 0.2577 0.7487; 0.5150 0.2573 0.2503; 0.2626 0.9867 0.7543; 0.2626 0.9887 0.2533; 0.2337 0.7575 0.0006; 0.2325 0.7583 0.5004; 0.2648 0.4943 0.7464; 0.2644 0.4917 0.2459; 0.2524 0.2619 0.9887; 0.2361 0.2570 0.4983", "O": "0.8629 0.8504 0.8699; 0.8831 0.8544 0.6235; 0.8658 0.8580 0.3767; 0.8755 0.8445 0.1297; 0.9338 0.5860 0.8202; 0.8154 0.5913 0.5719; 0.9314 0.5904 0.3226; 0.8155 0.5851 0.0664; 0.8662 0.3517 0.8757; 0.8825 0.3566 0.6246; 0.8637 0.3575 0.3775; 0.8895 0.3547 0.1273; 0.9275 0.0925 0.7989; 0.8121 0.0871 0.5619; 0.9357 0.0902 0.3175; 0.8189 0.0996 0.0792; 0.6145 0.8940 0.8760; 0.6324 0.8930 0.6246; 0.6144 0.8935 0.3752; 0.6321 0.8964 0.1248; 0.6815 0.6573 0.8203; 0.5653 0.6595 0.5685; 0.6823 0.6592 0.3200; 0.5672 0.6605 0.0723; 0.6159 0.3934 0.8733; 0.6334 0.3932 0.6241; 0.6141 0.3937 0.3738; 0.6368 0.3918 0.1242; 0.6785 0.1565 0.8224; 0.5647 0.1577 0.5719; 0.6810 0.1592 0.3205; 0.5613 0.1588 0.0705; 0.3680 0.8548 0.8763; 0.3820 0.8563 0.6268; 0.3654 0.8546 0.3765; 0.3847 0.8568 0.1257; 0.4330 0.5918 0.8198; 0.3166 0.5910 0.5693; 0.4309 0.5892 0.3169; 0.3154 0.5854 0.0676; 0.3703 0.3598 0.8684; 0.3849 0.3553 0.6206; 0.3628 0.3564 0.3700; 0.3900 0.3580 0.1203; 0.4236 0.0968 0.8281; 0.3143 0.0910 0.5746; 0.4298 0.0912 0.3233; 0.3020 0.0898 0.0735; 0.1240 0.8827 0.8703; 0.1316 0.8949 0.6242; 0.1144 0.8924 0.3766; 0.1381 0.8843 0.1301; 0.1811 0.6534 0.8226; 0.0670 0.6591 0.5732; 0.1833 0.6565 0.3228; 0.0705 0.6466 0.0773; 0.1200 0.3912 0.8747; 0.1353 0.3924 0.6236; 0.1144 0.3983 0.3757; 0.1337 0.3572 0.1225; 0.1705 0.1496 0.8375; 0.0655 0.1628 0.5651; 0.1776 0.1581 0.3179"}}, "run_times": ["one phase's search with PET-MAD, and its r²SCAN+rVV10 relaxations in our DFT code, 6 runs (95 atoms): 560 to 1,906 s each on 4 vCPUs (AMD EPYC).", "one phase's r²SCAN+rVV10 relaxations in our DFT code as a clamped film, with starts and steps from PET-MAD, 3 runs (95 atoms): 155 to 576 s each on 8 vCPUs (AMD EPYC).", "r²SCAN+rVV10 relaxations and responses to fields and strains, for 2 phases, in our DFT code (95 atoms): 2,331 s on 16 vCPUs (AMD EPYC).", "the phases relaxed again in r²SCAN, in our DFT code, with steps from PET-MAD (95 atoms): 207 s on 8 vCPUs (AMD EPYC).", "r²SCAN relaxations and responses to fields and strains, for 2 phases, in our DFT code (95 atoms): 1,199 s on 16 vCPUs (AMD EPYC).", "the phases relaxed again in PBEsol, in our DFT code, with steps from PET-MAD (95 atoms): 114 s on 8 vCPUs (AMD EPYC).", "PBEsol relaxations and responses to fields and strains, for 2 phases, in our DFT code (95 atoms): 780 s on 16 vCPUs (AMD EPYC).", "the phases relaxed again in LDA, in our DFT code, with steps from PET-MAD (95 atoms): 142 s on 8 vCPUs (AMD EPYC).", "LDA relaxations and responses to fields and strains, for 2 phases, in our DFT code (95 atoms): 790 s on 16 vCPUs (AMD EPYC).", "HSE06 single points in our DFT code, with a search for lower electronic states (95 atoms): 25 s on one H200."]}